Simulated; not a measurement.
{"formula": "Ca2La3Ge3", "space_group": "P6_3/mcm", "property": "electric field gradients and quadrupole couplings", "method": {"name": "r²SCAN", "program": "dft", "known_error": "In our tests on 74 crystals, none a known magnet or with a U, 83 quadrupole couplings lay typically 10% from the measured ones, but small ones can be far off, and in four salts with nearly degenerate d orbitals Fe's Mössbauer splittings were mostly 1.6 to 3 times too large."}, "notes": ["The gradients are for atoms at rest. Vzz is the tensor's principal value of largest size. A coupling is the size of eQVzz/h, for the isotope's tabulated quadrupole moment Q (Stone, IAEA, INDC(NDS)-0833, 2021).", "The gradients are those of the magnetic state, whose order, uneven filling of the orbitals or slight distortion can give a site a gradient or an asymmetry that the structure's symmetry forbids. Where it makes a site's atoms differ, the largest is given. An NQR line leaves out the hyperfine field of that order, which would split it."], "caution": "Some of these results are doubtful; see the notes after them.", "values": {"sites": {"Ca": {"Vzz_1e21_V_per_m2": 0.12, "asymmetry": 0.12, "isotope": "43Ca", "quadrupole_coupling_size_MHz": 0.117, "highest_NQR_line_MHz": 0.025}, "La": {"Vzz_1e21_V_per_m2": -8.25, "asymmetry": 0.5, "Vzz_axis": "at right angles to c", "isotope": "139La", "quadrupole_coupling_size_MHz": 41.1, "highest_NQR_line_MHz": 8.58}, "Ge": {"Vzz_1e21_V_per_m2": 5.8, "asymmetry": 0.59, "isotope": "73Ge", "quadrupole_coupling_size_MHz": 27.5, "highest_NQR_line_MHz": 4.45}}}, "structure": {"cell": {"a": 8.986, "c": 6.719}, "sites": [["Ca", "4d", "1/3", "2/3", 0], ["La", "6g", 0.2706, 0, 0.25], ["Ge", "6g", 0.621, 0, 0.25]], "relaxed_in": "r²SCAN", "starting_structure": "a calculated one from the Alexandria database"}, "ground_state": {"method": "r²SCAN", "program": "dft", "energy_above_hull_meV_per_atom": 0, "magnetic_order": "antiferromagnetic"}, "notes_on_the_results": {"notes": ["At Ca and Ge, a coarser mesh of k-points may change the gradient by up to a quarter, or by 0.04 × 10²¹ V/m² where it is small.", "The remaining notes are on the crystal's structure and ground state.", "Only some starts reach its moments, and DFT often gives such a metal moments that the real one lacks, so this one's may not be real."]}, "run_times": {"this_property": ["r²SCAN single point with electric field gradients, 2 runs (32 atoms, spin-polarised): 87 s (60 k-points) and 1.9 min (120 k-points) on 16 vCPUs (AMD EPYC)."]}}